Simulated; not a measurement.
{"kind": "a ferroelectric domain wall's energy and its barrier to moving", "material": "Hf₀.₅Zr₀.₅O₂ (ordered, in planes that alternate along b)", "phase": "the polar orthorhombic phase (Pca2₁), with its long axis a, its polar and spacer layers of oxygen stacked along b, and its polar axis c. Its non-polar parent is taken as the cubic fluorite", "condition": "on its own relaxed lattice", "wall": "180° wall on (010), with the tetragonal pattern reversed and the polar layers in register, which is locally Pbca", "domains": "B is A under the operation (a,b,−c) about a cation's site of the cubic fluorite. The tetragonal pattern is the oxygen columns' alternating shift along a.", "route": "As the wall moves, each oxygen stays within its own tetrahedron of cations. A layer at the wall can shear into the monoclinic phase, which may be lower, and isn't counted as a form of this wall.", "method": "Plane-wave PAW DFT at 0 K, with no applied field and no zero-point energy, in our DFT code, whose builds are named with the runs below. The main method is r²SCAN+rVV10, on whose forces the structures were relaxed. The periodic cell has 132 sites and two walls, and is 55 Å long. Its first two vectors are the single domain's, and its third was free. The two domains were joined at a plane and relaxed, from 1 start. The learned potential PET-MAD then relaxed 15 shaken or shifted copies of one wall, and found no other low form that passed our tests, which bar a sheared one. The step is a climbing elastic band of 11 images, on which one wall moves by 5.04 Å to its next like place, everywhere at once. PET-MAD relaxed 4 starting paths, and DFT 1 of them, with steps that the potential proposed. The barrier counts from the wall's own form, and a band can pass a monoclinic layer that lies lower than its images show. For those starts and steps, a rough term for long-range electric fields was added to the potential. All that was done again in r²SCAN and PBEsol, each from its own relaxed crystal. The values in LDA and HSE06 are single points on the main method's structures, stretched to each one's own lattice, which tend to agree better than separate relaxations would. Our DFT code's energies are on a 4×4×1 k-mesh through Γ, where the relaxations had it shifted, at a cutoff of 540 eV (510 in HSE06). Its search for lower electronic states was on for each of those points, which were closed shells, without spin. A real wall moves far more easily, by small nuclei and with the help of heat.", "numerical_checks": "In a few early wurtzites and PbTiO₃, VASP's wall energies and barriers on the same structures lay within 3% of these. In 19 walls a search three times as wide changed no energy by over 0.1%, and lowered no barrier by over 3.4 mJ/m² (7%). In short cells of 17 wurtzites and PbTiO₃ the RPA's wall energies lay 3 to 14% over r²SCAN's, and its barriers within 9%. In AgI, CuI and CuBr its energies were 25 to 290% higher, and its barriers up to 41%. In nine fluorites its energies lay within 3%, but for the Pbca wall's, which were about 10 mJ/m² (35 to 71%) lower, and its barriers were up to 54% higher. In longer cells GaN's values moved by under 1%, and the energy and barrier of PbTiO₃'s 90° wall by 1.5 and 11%.", "series": ["Domain walls in Hf₀.₅Zr₀.₅O₂ (ordered, in planes that alternate along b), on its own relaxed lattice, changing the wall", "The 180° wall on (010), with the tetragonal pattern reversed and the polar layers in register, which is locally Pbca, moving so that each oxygen stays within its own tetrahedron of cations, in crystals of the fluorite family on their own lattices, changing the crystal"], "lab_check": "No measured wall energy, barrier or binding energy was found for HfO₂ or ZrO₂, so these values are unchecked. Of the first twelve 180° walls calculated in Hf₀.₅Zr₀.₅O₂, the main method's lowest is the one that is locally Pbca, which is the one that has been imaged (PMC8814215). That is a weak test, since earlier calculations agree. A preprint's line scans find more La at two of HfO₂'s walls than in the domains (arXiv:2603.15041), and our mark, set beforehand, was that La paired with a vacancy binds by over 0.05 eV at more than half of the walls. It does so at four of the six that were calculated, one of them by only 0.07 eV, and the other two give no binding, since the vacancy hops. That too is weak, as it tests only a sign, and our rule for telling a hop was settled after those runs.", "doubts": ["Some of these results are doubtful; see the notes after them."], "wall_energy_mJ_per_m2": {"r²SCAN+rVV10": -30.2, "r²SCAN": -18.9, "PBEsol": -23.8, "LDA": -31.4, "HSE06": -12.7}, "barrier_to_one_step_mJ_per_m2": {"r²SCAN+rVV10": 633.9, "r²SCAN": 595.4, "PBEsol": 578.3, "LDA": 591.5, "HSE06": 567.7}, "agreement": "The methods agree on the sign of the wall's energy, and span 60% of the largest value. The methods agree on the sign of the barrier, and span 10% of the largest value.", "frame": "The wall lies in the xy plane, with the domain A above it and B below, and a step moves it upwards, so that B grows. From the non-polar parent, A's cations are shifted against its anions towards +x, and B's towards −x, and at a 90° wall both towards +z as well. A row is a line of atoms along x.", "in_r²SCAN+rVV10": {"single_domain": {"lattice_Å": {"a": 5.251, "b": 5.039, "c": 5.063}, "change_of_polarisation_as_the_wall_passes_by_Berry_phases_µC_per_cm2": 108.1}, "expansion_across_the_wall_pm": -3, "offset_of_A's_cation_lattice_from_B's_along_x_and_y_pm": [-7, 0], "rows_across_the_wall": {"columns": "element, height above the wall (Å), shift along x (Å) from the middle of its four cations in the cubic parent", "rows": ["O -7.6 0.555", "O -7.6 0.596", "O -5.0 -0.002", "O -5.0 0.007", "O -2.5 0.586", "O -2.5 0.633", "O 0.0 0.007", "O 0.0 -0.023", "O 2.5 -0.596", "O 2.5 -0.621", "O 5.0 0.003", "O 5.0 -0.008", "O 7.6 -0.558", "O 7.6 -0.594"]}, "bonds_and_charges": {"about": "An ion's neighbours are the counter-ions within 1.27 times the mean of its three shortest bonds.", "in_a_domain": {"O": {"least_and_most_Bader_charge": [-1.36, -1.35]}, "Hf": {"ions_by_number_of_neighbours": {"7": 2}, "shortest_mean_longest_bond_Å": [2.029, 2.144, 2.228], "least_and_most_Bader_charge": [2.73, 2.73]}, "Zr": {"ions_by_number_of_neighbours": {"7": 2}, "shortest_mean_longest_bond_Å": [2.036, 2.16, 2.261], "least_and_most_Bader_charge": [2.69, 2.69]}}, "within_2.9_Å_of_the_wall": {"O": {"least_and_most_Bader_charge": [-1.36, -1.35]}, "Hf": {"ions_by_number_of_neighbours": {"7": 2}, "shortest_mean_longest_bond_Å": [2.031, 2.142, 2.201], "least_and_most_Bader_charge": [2.73, 2.73]}, "Zr": {"ions_by_number_of_neighbours": {"7": 2}, "shortest_mean_longest_bond_Å": [2.036, 2.158, 2.239], "least_and_most_Bader_charge": [2.69, 2.69]}}, "the_same_at_the_top_of_the_step": {"Zr": {"ions_by_number_of_neighbours": {"7": 2}, "shortest_mean_longest_bond_Å": [2.047, 2.159, 2.31], "least_and_most_Bader_charge": [2.69, 2.69]}, "O": {"least_and_most_Bader_charge": [-1.36, -1.34]}, "Hf": {"ions_by_number_of_neighbours": {"8": 2}, "shortest_mean_longest_bond_Å": [2.075, 2.223, 2.384], "least_and_most_Bader_charge": [2.76, 2.76]}}}, "step": {"wall's_area_in_the_cell_Å2": 26.6, "images'_energies_meV": [0, 7, 21, 127, 623, 743, 16, 840, 1052, 359, 63, 7, 0], "share_of_the_step's_dipole_by_formal_charges": [0.0, 0.0, 0.01, 0.05, 0.2, 0.4, 0.49, 0.53, 0.65, 0.87, 0.96, 1.0, 1.0], "furthest_move": "O, by 1.82 Å", "order": "The cell's 2 moving rows go one after another."}}, "in_r²SCAN": {"lattice_Å": {"a": 5.265, "b": 5.051, "c": 5.078}, "change_of_polarisation_as_the_wall_passes_by_Berry_phases_µC_per_cm2": 104.1}, "in_PBEsol": {"lattice_Å": {"a": 5.242, "b": 5.034, "c": 5.056}, "change_of_polarisation_as_the_wall_passes_by_Berry_phases_µC_per_cm2": 109.1}, "band_edges": {"about": "On the k-mesh, with the potentials lined up in the middles of the domains.", "r²SCAN+rVV10": {"gap_of_a_single_domain_eV": 4.558, "gap_of_the_cell_with_walls_eV": 4.521, "shifts_of_its_valence_and_conduction_edges_eV": [-0.01, -0.04]}, "HSE06": {"gap_of_a_single_domain_eV": 5.687, "gap_of_the_cell_with_walls_eV": 5.648, "shifts_of_its_valence_and_conduction_edges_eV": [-0.01, -0.05]}}, "structure_in_r²SCAN+rVV10": {"about": "The atoms within 5.5 Å of the plane where the domains were joined, in Å.", "cell": [[5.063, 0.0, 0.0], [0.0, 5.251, 0.0], [0.023, 0.0, 55.371]], "atoms": ["O 1.267 1.395 -4.842", "O 3.799 1.230 -4.842", "O 1.277 4.019 -5.252", "O 3.808 3.857 -5.251", "Zr 0.000 2.793 -3.856", "Zr 2.531 -0.169 -3.856", "O 1.836 0.677 -2.131", "O 4.368 1.948 -2.131", "O 1.884 3.291 -2.900", "O 4.416 4.584 -2.900", "Hf -0.029 0.179 -1.160", "Hf 2.502 2.446 -1.160", "O 1.224 1.370 0.202", "O 3.755 1.254 0.202", "O 1.194 3.878 -0.245", "O 3.726 3.997 -0.245", "Zr -0.068 2.800 1.158", "Zr 2.463 -0.175 1.158", "O 0.592 1.945 2.884", "O 3.124 0.680 2.884", "O 0.567 4.586 2.117", "O 3.099 3.290 2.117", "Hf -0.086 0.173 3.855", "Hf 2.445 2.451 3.854", "O 1.192 1.228 5.209", "O 3.723 1.397 5.208", "O 1.181 3.859 4.800", "O 3.712 4.016 4.800"]}, "notes_on_the_results": {"doubts": ["In PBEsol: The band passes a form that lies at least 46 meV below both its ends (5% of its height), which the values leave out."]}, "run_times": ["r²SCAN+rVV10 relaxation of the unit cell in our DFT code, with starts or steps proposed by the learned potential PET-MAD, and its Berry phases (12 atoms): 61 s on 8 vCPUs (AMD EPYC).", "r²SCAN+rVV10 relaxations and elastic bands of a clean wall in our DFT code, with starts or steps proposed by the learned potential PET-MAD and a rough term for long-range fields, 2 runs (132 atoms): 6,649 to 10,323 s each on 16 vCPUs (Intel Xeon).", "r²SCAN+rVV10 single points in our DFT code, with a search for lower electronic states (132 atoms): 1,056 s on 16 vCPUs (Intel Xeon).", "LDA relaxation of the unit cell in our DFT code, with starts or steps proposed by the learned potential PET-MAD, and its Berry phases (12 atoms): 61 s on 8 vCPUs (AMD EPYC).", "LDA single points in our DFT code, with a search for lower electronic states (132 atoms): 152 s on 16 vCPUs (AMD EPYC).", "HSE06 relaxation of the unit cell in our DFT code, with starts or steps proposed by the learned potential PET-MAD (12 atoms): 113 s on 8 vCPUs (AMD EPYC 9755).", "HSE06 single points in our DFT code, with a search for lower electronic states (132 atoms): 134 s on one H100.", "r²SCAN relaxation of the unit cell in our DFT code, with starts or steps proposed by the learned potential PET-MAD, and its Berry phases (12 atoms): 75 s on 8 vCPUs (AMD EPYC).", "r²SCAN relaxations and elastic bands of a clean wall in our DFT code, with starts or steps proposed by the learned potential PET-MAD and a rough term for long-range fields (132 atoms): 17,182 s on 16 vCPUs (Intel Xeon).", "r²SCAN single points in our DFT code, with a search for lower electronic states (132 atoms): 2,207 s on 16 vCPUs (Intel Xeon).", "PBEsol relaxation of the unit cell in our DFT code, with starts or steps proposed by the learned potential PET-MAD, and its Berry phases (12 atoms): 74 s on 8 vCPUs (AMD EPYC).", "PBEsol relaxations and elastic bands of a clean wall in our DFT code, with starts or steps proposed by the learned potential PET-MAD and a rough term for long-range fields, 2 runs (132 atoms): 8,865 to 10,497 s each on 16 vCPUs (Intel Xeon).", "PBEsol single points in our DFT code, with a search for lower electronic states (132 atoms): 668 s on 16 vCPUs (Intel Xeon)."]}